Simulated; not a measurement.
{"material": "amorphous B₅₂C₃₈Si₁₀ at 2.845 g/cm³", "family": "covalent amorphous films", "design": {"base": "B", "second": "C", "second_percent": 38, "third": "Si", "third_percent": 10, "fourth": null, "fourth_percent": 0, "packing": 105}, "nominal_atomic_percent": {"B": 52.0, "C": 38.0, "Si": 10.0}, "method": "One cell of this glass, which learned potentials quenched from the melt and DFT then relaxed. One cell's values scatter about the glass's. Springs hindered gas molecules from forming while it was hot, and where there is Si they also hinder any O from bonding to C or H. The density is an input. So fast a quench leaves far more dangling bonds than a real film has, and the composition may really crystallise or unmix. VASP then calculated the cells in r²SCAN+rVV10 at one k-point, without spin. A cell counts as relaxed if no force is over 0.15 eV/Å. A learned potential proposes how the ions follow a strain or a field, and directions in which it slides are pinned. That can leave one cell's modulus a fifth too high. The moduli are Voigt's averages, an upper bound. Neighbours are counted within 0.4 Å of the sum of their covalent radii but not across four-membered rings, and their means are over the atoms other than hydrogen. The mean bond length averages each kind of bond's median, and leaves out bonds to hydrogen. The formation energy is from the elements' crystals and molecules, whose runs had their own cutoff and k-meshes, with no correction. The electrons' responses are plain r²SCAN's. The spectrum is of independent electrons on a finer mesh, with the empty bands raised by HSE06's shift. The index is at 633 nm, from ε∞ in a finite field, with that spectrum's dispersion. A defect's absorption can pull a cell's index below √ε∞.", "check_against_measurements": {"summary": "Against measurements on deposited films, at their measured densities, this method's mean error, and its root-mean-square error in a change, were: Young's modulus 15% high and 31% (9 cases, and 4 with no value); index 31% high and 76% (10 cases, and 7 with no value); dielectric constant κ 4% low and 23% (13 cases, and 1 with no value). Over amorphous materials of all sorts, they were 1% high and 2% for 50 bond lengths, and 1% high and 13% for 53 coordination numbers. The index did no better than predicting no change. No formation energy or thermal conductivity was compared.", "properties": {"Young's modulus": {"bar": "missed, with an error in a change of 31%, against a bar of 22% and 143% for predicting no change", "least_change_taken_as_resolved": "37%"}, "dielectric constant κ": {"bar": "missed, with an error in a change of 23%, against a bar of 15% and 40% for predicting no change", "least_change_taken_as_resolved": "27%"}, "mean bond length": {"bar": "missed, with an error in a change of 2.7% among films, against a bar of 2% and 22% for predicting no change", "least_change_taken_as_resolved": "4%"}, "mean coordination number": {"bar": "missed, with an error in a change of 13% (15% among films), against a bar of 10% and 69% for predicting no change", "least_change_taken_as_resolved": "17%"}}, "failed": {"refractive index": "an error in a change of 76%, against a bar of 3.5% and 18% for predicting no change"}}, "atoms_in_the_cell": {"B": 52, "C": 38, "Si": 10}, "density_g_per_cm3": 2.845, "youngs_modulus_gpa": 379.683, "mean_coordination": 4.5, "mean_bond_length_angstrom": 1.706, "formation_energy_ev_per_atom": 0.287, "pressure_gpa": 12.84, "static_dielectric_constant": 15.071, "refractive_index": 3.285, "bulk_modulus_gpa": 252.11, "shear_modulus_gpa": 151.995, "electronic_dielectric_constant": 10.875, "hse06_gap_between_levels_at_gamma_ev": 1.059, "failures": [], "structure_from_the_learned_potential": {"cubic_cell_side_angstrom": 9.119, "positions_angstrom": {"B": [[4.294, 6.76, 6.666], [0.878, 3.922, 4.423], [9.07, 6.981, 1.647], [1.577, 0.854, 6.829], [3.788, 8.139, 3.546], [8.93, 9.042, 7.495], [3.531, 9.013, 5.076], [6.403, 1.518, 1.304], [2.599, 5.948, 4.121], [5.731, 6.589, 7.77], [4.724, 0.664, 1.337], [5.293, 7.257, 0.231], [7.815, 2.91, 4.359], [5.473, 5.017, 1.143], [2.499, 5.398, 6.773], [6.328, 4.984, 7.798], [7.812, 4.431, 0.31], [0.798, 6.425, 5.792], [4.118, 6.361, 8.492], [4.434, 1.863, 4.3], [4.018, 8.483, 6.56], [4.959, 0.219, 4.061], [3.001, 7.455, 7.645], [4.587, 2.813, 2.602], [7.781, 9.046, 2.711], [5.206, 6.703, 2.864], [2.902, 4.167, 9.101], [1.966, 8.492, 4.219], [5.708, 7.985, 6.682], [7.793, 7.898, 7.59], [9.103, 7.263, 3.92], [1.801, 1.929, 0.365], [8.47, 1.626, 8.823], [7.919, 6.235, 7.324], [0.726, 6.137, 8.652], [7.487, 5.998, 4.314], [3.464, 9.119, 8.112], [5.732, 4.856, 3.822], [0.369, 7.601, 7.235], [7.6, 4.599, 5.512], [5.146, 0.295, 7.606], [6.179, 8.192, 8.307], [7.695, 8.89, 8.954], [6.179, 1.523, 3.926], [7.308, 7.131, 1.867], [5.573, 2.77, 0.0], [3.944, 5.383, 1.959], [4.781, 8.852, 0.046], [2.966, 0.701, 2.504], [2.779, 3.461, 2.55], [8.081, 4.819, 2.765], [0.436, 0.089, 1.654]], "C": [[3.196, 2.088, 3.192], [8.613, 5.24, 8.347], [8.296, 6.344, 2.848], [7.083, 1.306, 2.616], [8.223, 8.302, 1.28], [1.584, 6.669, 7.373], [0.429, 1.369, 0.822], [8.632, 2.44, 7.476], [8.195, 8.528, 4.15], [3.571, 6.65, 2.946], [6.396, 4.253, 6.461], [0.103, 1.259, 6.767], [7.25, 4.305, 3.957], [4.979, 2.156, 1.278], [3.578, 7.772, 0.057], [3.881, 5.222, 0.414], [1.732, 8.879, 2.459], [5.935, 1.653, 7.98], [3.953, 2.743, 5.551], [2.496, 1.253, 8.112], [2.055, 0.525, 5.337], [5.912, 6.629, 1.482], [0.214, 4.705, 5.684], [1.927, 4.543, 3.468], [7.052, 1.826, 5.133], [6.005, 6.442, 4.154], [8.332, 5.993, 5.762], [6.985, 1.228, 9.055], [8.552, 3.957, 1.609], [0.214, 2.477, 3.988], [2.31, 4.11, 7.626], [1.168, 6.316, 1.005], [2.278, 3.276, 1.037], [4.865, 4.343, 2.622], [6.285, 4.201, 0.038], [1.393, 7.021, 4.485], [3.524, 5.715, 5.673], [4.393, 0.007, 2.599]], "Si": [[2.508, 7.428, 1.577], [6.397, 8.158, 4.833], [8.68, 0.966, 5.041], [0.459, 3.963, 7.375], [8.692, 2.251, 2.241], [6.873, 2.534, 6.744], [2.221, 2.251, 4.717], [1.147, 4.603, 1.732], [3.285, 2.628, 7.21], [4.77, 4.412, 5.52]]}}, "structure_relaxed_by_dft": {"cubic_cell_side_angstrom": 9.119, "positions_angstrom": {"B": [[4.309, 6.717, 6.587], [0.902, 3.811, 4.497], [9.032, 6.992, 1.579], [1.469, 0.716, 6.972], [3.314, 8.138, 3.386], [8.974, 0.004, 7.487], [3.552, 9.117, 5.111], [6.372, 1.472, 1.333], [2.574, 5.876, 4.096], [5.806, 6.578, 7.706], [4.709, 0.576, 1.379], [5.381, 7.221, 0.168], [7.786, 2.94, 4.314], [5.53, 5.034, 1.162], [2.554, 5.399, 6.802], [6.377, 4.94, 7.801], [7.817, 4.448, 0.296], [0.729, 6.32, 5.779], [4.19, 6.275, 8.428], [4.323, 1.706, 4.494], [4.036, 8.459, 6.54], [5.01, 0.273, 4.097], [3.042, 7.389, 7.604], [4.459, 2.903, 2.444], [8.03, 0.034, 2.714], [5.042, 7.177, 2.755], [2.871, 4.175, 0.065], [2.036, 8.376, 4.601], [5.7, 7.95, 6.613], [7.961, 7.916, 7.638], [9.109, 7.285, 3.979], [1.796, 1.89, 0.373], [8.448, 1.707, 8.865], [7.787, 6.27, 7.351], [0.719, 6.115, 8.618], [7.445, 6.047, 4.264], [3.494, 9.097, 8.116], [5.768, 4.97, 3.736], [0.695, 7.867, 7.212], [7.586, 4.654, 5.514], [5.151, 0.281, 7.592], [6.24, 8.174, 8.224], [7.73, 8.926, 8.983], [6.256, 1.396, 3.998], [7.321, 7.12, 1.865], [5.619, 2.709, 0.011], [3.981, 5.48, 1.97], [4.834, 8.82, 0.038], [3.102, 0.649, 2.466], [2.626, 3.344, 2.627], [8.089, 4.851, 2.77], [0.398, 0.149, 1.767]], "C": [[3.265, 2.019, 3.246], [8.571, 5.266, 8.336], [8.328, 6.368, 2.888], [7.044, 1.281, 2.631], [8.224, 8.267, 1.249], [1.56, 6.658, 7.353], [0.408, 1.398, 0.801], [8.606, 2.492, 7.518], [8.263, 8.563, 4.186], [3.431, 6.619, 2.898], [6.382, 4.263, 6.438], [0.081, 1.364, 6.755], [7.236, 4.358, 3.972], [4.916, 2.087, 1.268], [3.659, 7.702, 9.108], [3.884, 5.211, 0.41], [1.91, 8.926, 2.119], [5.914, 1.633, 7.959], [4.004, 2.707, 5.637], [2.489, 1.206, 8.18], [2.015, 0.537, 5.444], [5.909, 6.607, 1.461], [0.188, 4.696, 5.686], [1.904, 4.514, 3.454], [7.065, 1.873, 5.152], [5.915, 6.522, 4.018], [8.252, 6.078, 5.781], [6.979, 1.24, 9.063], [8.497, 3.983, 1.606], [0.119, 2.484, 3.916], [2.303, 4.137, 7.687], [1.118, 6.287, 0.948], [2.264, 3.227, 1.101], [4.867, 4.364, 2.631], [6.276, 4.169, 0.046], [1.402, 6.975, 4.539], [3.515, 5.681, 5.622], [4.573, 8.842, 2.712]], "Si": [[2.517, 7.329, 1.414], [6.49, 8.191, 4.816], [8.723, 1.033, 5.004], [0.425, 4.004, 7.373], [8.637, 2.248, 2.207], [6.856, 2.548, 6.757], [2.209, 2.318, 4.806], [1.103, 4.612, 1.761], [3.186, 2.599, 7.222], [4.77, 4.381, 5.471]]}}, "run_times": ["melt and quenches on learned NEPs in LAMMPS, and an anneal on PET-MAD-S 1.6, 6 runs (100 atoms): 4,253 to 4,502 s each on 4 vCPUs (AMD EPYC).", "r²SCAN+rVV10 relaxation in VASP, 6 runs (100 atoms): 346 to 631 s each on 16 vCPUs (AMD EPYC, Intel Xeon).", "r²SCAN response to a field in VASP, 4 runs (100 atoms): 470 to 754 s each on 16 vCPUs (AMD EPYC, Intel Xeon).", "r²SCAN+rVV10 force constants in VASP, 4 runs (100 atoms): 359 to 436 s each on 16 vCPUs (AMD EPYC, Intel Xeon).", "r²SCAN+rVV10 elastic constants in VASP, 5 runs (100 atoms): 335 to 1,087 s each on 16 vCPUs (AMD EPYC, Intel Xeon).", "HSE06 levels in VASP, 4 runs (100 atoms): 33 to 59 s each on 16 vCPUs (AMD EPYC, Intel Xeon).", "r²SCAN optical spectrum in VASP, 4 runs (100 atoms): 114 to 365 s each on 16 vCPUs (AMD EPYC, Intel Xeon).", "r²SCAN+rVV10 elastic constants in VASP, with no result: 223 s on 16 vCPUs (AMD EPYC)."]}